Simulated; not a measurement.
{"formula": "LaNiPt4", "space_group": "P6/mmm", "property": "magnetic moments under pressure", "method": {"name": "r²SCAN, from cells of slightly less and more volume with the shape and atoms relaxed, at 0 K", "program": "dft", "known_error": "In our tests of r²SCAN on three strongly magnetic metals, the net moment's fall with pressure was within 12% of the measured one in two of them, but three times too small in YFe₂, and in 29 crystals whose d ln m/d ln V was 1 or more, another meta-GGA found no magnetic order in half, and typically differed by a factor of two in the rest."}, "notes": ["The values leave out spin–orbit coupling."], "caution": "The crystal's structure or ground state is in some doubt; see the notes after the results.", "structure": {"cell": {"a": 5.387, "c": 8.477}, "sites": [["La", "1a", 0, 0, 0], ["La", "1b", 0, 0, 0.5], ["Ni", "2c", "1/3", "2/3", 0], ["Pt", "2d", "1/3", "2/3", 0.5], ["Pt", "6i", 0.5, 0, 0.2354]], "relaxed_in": "r²SCAN", "starting_structure": "a guess, made by putting other elements into another crystal's structure, and relaxing or resizing it with learned potentials"}, "values": {"log_moment_slope_with_log_volume": 9.01, "hydrostatic_bulk_modulus_GPa": 184}, "ground_state": {"method": "r²SCAN", "program": "dft", "energy_above_hull_meV_per_atom": 0, "magnetic_order": "ferromagnetic", "kind_of_order_is_decided_in_this_method": false}, "notes_on_the_results": {"notes": ["With 2% less and more volume (steps of 0.02 in ln V), and the shape and atoms relaxed, in the same magnetic order, the pressure changes by +3.85 and −3.49 GPa, which is a bulk modulus of 184 GPa. Each 1% of volume changes a by 0.34% and c by 0.31%.", "The integral of the spin density's size, which is 0.11 μB per atom, changes by −20.16% when squeezed and by +15.86% when stretched, so d ln m/d ln V is 9.01. The net moment changes by −0.103 and +0.079 μB per formula unit.", "The remaining notes are on the crystal's structure and ground state.", "The magnetic order is undecided, since the lowest states are too close to rank with confidence. DFT often gives a metal weak moments that the real one lacks, so this one's may not be real."]}, "run_times": {"this_property": ["r²SCAN relaxation in a fixed cell, 5 runs (12 atoms, 486 k-points, spin-polarised): from 16 s to 24 s (both of those: 1 step) on 16 vCPUs, summing to 1.7 min."]}}